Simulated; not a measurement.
{"subject": "A step of wet etching: the Si–O bond of Si(OH)₂–O in the ring Si(OH)₂O(SiH₂O), attacked in water by water, helped by H₃PO₄, with 3 further water molecules", "context": "The cluster is a free molecule that stands for one site of strained SiO₂, with no lattice to hold it. The etchant is met in hot phosphoric acid. Clusters and etchants are crossed systematically, so this needn't be a workable etch, and one step's rate isn't a film's etch rate.", "cluster_smiles": "O[Si:1]1(O)O[SiH2][O:2]1", "etchant_smiles": "[OH2:3].OP(O)(O)=O", "numbered_atoms": "1 is the centre, 2 leaves it, and 3 or an atom like it attacks. Protons on N, O, S and halogens are free to move, so the names are of the starting forms.", "total_charge": 0, "method": {"search": "A learned potential (OrbMol-v2), with a correction for the solvent that we fitted to DFT, searched at random for the complexes, intermediates and saddles, with protons passing directly or by way of the other molecules. It kept only paths on which the named etchant breaks the named bond, though a water may bind the centre too, and which leave the cluster's other bonds whole. So an attack by another of the molecules, on another bond or on a capping group may be faster. Most of that search ran on a quicker network that we taught to copy the potential, which then refined the lowest. All structures are closed shells, so no path by way of radicals, or of the solid's own electrons and holes, was searched.", "structures_and_vibrations": "B3LYP-D4 in PySCF, in a C-PCM continuum of water with SMD's radii (but at least 2 Å for metals), then converged the lowest candidates, followed each saddle downhill to both its ends by relaxations in short steps, and gave the vibrations, by differences of its forces. Its basis is def2-SVP on H to F, and def2-TZVP on heavier atoms without the main groups' f functions, with diffuse functions on N, chalcogens and halogens. Every structure, vibration and energy here is from DFT or beyond. ", "energies": "Final energies are single points by PySCF, in the def2-TZVPD basis with density fitting, in SMD's continuum of water at 25 °C, with SMD18's radii for Br and I and at least 2 Å for each metal. Elements past Kr have def2's scalar-relativistic core potentials, and there is no other relativity, no spin–orbit coupling and no counterpoise correction. The second continuum is C-PCM, with 1.2 times the van der Waals radii (1.32 Å for H, and at least 2.4 Å for metals) and no surface tensions. The values in a vacuum are on the same structures. There most ions with two or more negative charges don't bind their last electrons, which only the basis holds in. CCSD(T) is a composite estimate of its basis limit in a vacuum, with ωB97M-V's solvation energy added: Hartree–Fock in quadruple zeta, MP2's correlation extrapolated from triple and quadruple zeta (both by PySCF), and Psi4's DLPNO-CCSD(T) less its local MP2 in triple zeta, with its normal cut-offs, but for a tight one on pairs and looser ones on triples. The bases are jun-cc-pV(n+d)Z for H, B to F and Al to Cl, cc-pwCVnZ for the d block, and aug-cc-pwCVnZ less its highest diffuse shell for the heavier p block, with core potentials from Cu on. The d block's outer cores and the heavier p block's d shells are correlated, and other cores are frozen. On 14 small reactions of ours, the local approximation was 0.014 eV (0.6% of their mean size) from canonical CCSD(T) on average, and at most 0.04 eV (3%), and bound every complex a little too weakly.", "charges_and_bond_orders": "Charges, Wiberg's bond orders (both in intrinsic atomic orbitals) and frontier levels are ωB97M-V's in SMD. Atoms are numbered by their lines in that point's own structure, and angles are in degrees.", "free_energies": "A free energy adds to each method's energy the zero-point and thermal terms of a rigid rotor and harmonic oscillator, with Grimme's free-rotor entropy for soft modes, at 1 mol/L. Each state is the lowest arrangement that was found for it, with no symmetry number or entropy of conformers, so values are for one bond. Changes of conformer and of hydrogen bonds, the moves of protons away from an intermediate's centre or within the reactants' and products' complexes, and a metal's uptake of water are all taken to be fast.", "barriers_and_rates": "The barrier is the largest rise in free energy along the path, from the separate reactants, their complex, or any intermediate that is reached before that rise's top. B3LYP-D4, with estimated thermal terms, judges which minima off the path are so reached. But where such a minimum seemed deep enough to raise the barrier, and its way in lay within about 30 kJ/mol of that top, ωB97M-V at 25 °C settles it for all methods. Every method's barrier is along the path that is lowest by ωB97M-V, which needn't be its own lowest. Rates are Eyring's, with no tunnelling or recrossing. The continuum is that of pure water at 25 °C at every temperature, which is a rough stand-in for a hot or concentrated bath, and its own entropy is counted in the energy. Bringing molecules together costs a gas's entropy here, so a barrier from the separate reactants probably grows too fast with temperature, by roughly 15 kJ/mol in 100 K, and these rates give no reliable activation energy."}, "known_errors": "These calculations missed their check against measurements, in every method. On 31 measured rates of molecules in water, ωB97M-V's barriers are 13 kJ/mol (17%) off on average, which is over a hundredfold in rate. It orders 49 of 53 clearly different pairs of molecules' rates rightly, but its differences are about as far off as the measured ones are large. Against 19 etch rates of Si, Ge and their compounds, each taken as one site's barrier, it's 27 kJ/mol (30%) off, and orders only 16 of 21 clear pairs rightly, so it doesn't predict selectivities. Its 22 activation energies are 30 kJ/mol (51%) too low on average. No molecule tested an oxidation, fluoride's attack on Si, or any bond of Si or Ge but Si–O, and nothing tested HfO₂, ZrO₂, a low-k film or any III–V compound but AlN. For Si–O bonds, ωB97M-V's barriers are 13 kJ/mol (19%) too high on average for four methylsiloxanes with H₃O⁺ and OH⁻, but 30 (30%) too low against six etch rates of silica. Water's own path also runs in such a bath, so a barrier above water's doesn't mean that this etchant slows the step. In our own tests, three new searches in place of the one, with an earlier and less thorough way of following them up, moved 102 barriers by 4 kJ/mol (6%) on average, 13 of them by over 10, and by at most 26. Converging and vibrating the structures again in a triple-zeta basis on every atom moved 21 smaller cases' barriers by 1.2 kJ/mol (1.4%) on average, and by at most 4. The forces leave out the grid's response. Adding it, on a finer grid, moved 34 structures' free energies by 0.3 kJ/mol on average (0.4% of a typical barrier), and by at most 3.", "separate_reactants": {"about": "The zero of every level is the cluster alone at 1 mol/L, and the etchant together with its waters at 1 mol/L, each in the continuum.", "cluster": {"centre": "Si2", "centre's_charge": 1.96, "centre's_neighbours": [{"atoms": "Si2–O6", "group": "O(Si), which leaves", "length_ang": 1.675, "bond_order": 0.67, "charge": -1.05, "hydrogen_bonds_accepted": 0}, {"atoms": "Si2–O1", "group": "OH", "length_ang": 1.617, "bond_order": 0.8, "charge": -0.89, "hydrogen_bonds_accepted": 0, "angle_from_the_leaving_atom": 117}, {"atoms": "Si2–O3", "group": "OH", "length_ang": 1.615, "bond_order": 0.79, "charge": -0.9, "hydrogen_bonds_accepted": 0, "angle_from_the_leaving_atom": 112}, {"atoms": "Si2–O4", "group": "O(Si)", "length_ang": 1.676, "bond_order": 0.67, "charge": -1.05, "hydrogen_bonds_accepted": 0, "angle_from_the_leaving_atom": 89}], "highest_filled_eV": -11.445, "lowest_empty_eV": 0.662}, "etchant_with_its_waters": {"molecules": "H₃PO₄ + 4 H₂O", "highest_filled_eV": -11.133}}, "mechanism": "associative: the centre takes a new group, and the bond breaks afterwards", "lowest_path_found": [{"point": "the reactants' complex", "molecules": "Si₂H₄O₄ + H₃PO₄ + 4 H₂O", "free_energy_at_25_C_kJ_per_mol": {"ωB97M-V": 21.4, "PBE0-D3(BJ)": 12.0, "r²SCAN-D4": 14.0, "LC-ωPBE-D3(BJ)": 19.6, "ωB97M-V in C-PCM": 22.5}, "energy_without_thermal_terms_by_ωB97M-V_kJ_per_mol": -44.0, "centre": "Si2", "centre's_charge": 1.93, "centre's_neighbours": [{"atoms": "Si2–O6", "group": "O(Si), which leaves", "length_ang": 1.673, "bond_order": 0.68, "charge": -1.05, "hydrogen_bonds_accepted": 0}, {"atoms": "Si2–O1", "group": "OH", "length_ang": 1.605, "bond_order": 0.84, "charge": -0.91, "hydrogen_bonds_accepted": 0, "angle_from_the_leaving_atom": 111}, {"atoms": "Si2–O3", "group": "OH", "length_ang": 1.62, "bond_order": 0.77, "charge": -0.88, "hydrogen_bonds_accepted": 1, "angle_from_the_leaving_atom": 116}, {"atoms": "Si2–O4", "group": "O(Si)", "length_ang": 1.685, "bond_order": 0.64, "charge": -1.02, "hydrogen_bonds_accepted": 1, "angle_from_the_leaving_atom": 89}]}, {"point": "saddle 1", "what": "Between the two ends of its descents, Si2–O7 forms.", "unstable_mode_per_cm": "97i", "that_mode_mostly_changes": ["Si2–O7"], "free_energy_at_25_C_kJ_per_mol": {"ωB97M-V": 32.6, "PBE0-D3(BJ)": 34.3, "r²SCAN-D4": 28.2, "LC-ωPBE-D3(BJ)": 37.2, "ωB97M-V in C-PCM": 29.5}, "energy_without_thermal_terms_by_ωB97M-V_kJ_per_mol": -38.1, "centre": "Si2", "centre's_charge": 1.89, "centre's_neighbours": [{"atoms": "Si2–O6", "group": "O(Si), which leaves", "length_ang": 1.697, "bond_order": 0.65, "charge": -1.01, "hydrogen_bonds_accepted": 1}, {"atoms": "Si2–O1", "group": "OH", "length_ang": 1.62, "bond_order": 0.8, "charge": -0.91, "hydrogen_bonds_accepted": 0, "angle_from_the_leaving_atom": 123}, {"atoms": "Si2–O3", "group": "OH", "length_ang": 1.637, "bond_order": 0.73, "charge": -0.88, "hydrogen_bonds_accepted": 1, "angle_from_the_leaving_atom": 115}, {"atoms": "Si2–O4", "group": "O(Si)", "length_ang": 1.715, "bond_order": 0.62, "charge": -1.06, "hydrogen_bonds_accepted": 0, "angle_from_the_leaving_atom": 86}, {"atoms": "Si2–O7", "group": "OH₂", "length_ang": 2.401, "bond_order": 0.18, "charge": -0.75, "hydrogen_bonds_accepted": 0, "angle_from_the_leaving_atom": 78}]}, {"point": "intermediate 1", "what": "an adduct", "molecules": "Si₂H₆O₅ + H₃PO₄ + 3 H₂O", "free_energy_at_25_C_kJ_per_mol": {"ωB97M-V": 20.4, "PBE0-D3(BJ)": 17.8, "r²SCAN-D4": 14.1, "LC-ωPBE-D3(BJ)": 19.0, "ωB97M-V in C-PCM": 28.9}, "energy_without_thermal_terms_by_ωB97M-V_kJ_per_mol": -55.5, "centre": "Si2", "centre's_charge": 1.87, "centre's_neighbours": [{"atoms": "Si2–O6", "group": "O(Si), which leaves", "length_ang": 1.792, "bond_order": 0.54, "charge": -1.07, "hydrogen_bonds_accepted": 0}, {"atoms": "Si2–O1", "group": "OH", "length_ang": 1.665, "bond_order": 0.69, "charge": -0.87, "hydrogen_bonds_accepted": 1, "angle_from_the_leaving_atom": 97}, {"atoms": "Si2–O3", "group": "OH", "length_ang": 1.656, "bond_order": 0.74, "charge": -0.91, "hydrogen_bonds_accepted": 0, "angle_from_the_leaving_atom": 96}, {"atoms": "Si2–O4", "group": "O(Si)", "length_ang": 1.718, "bond_order": 0.62, "charge": -1.02, "hydrogen_bonds_accepted": 1, "angle_from_the_leaving_atom": 83}, {"atoms": "Si2–O15", "group": "OH₂", "length_ang": 1.862, "bond_order": 0.42, "charge": -0.7, "hydrogen_bonds_accepted": 0, "angle_from_the_leaving_atom": 170}]}, {"point": "saddle 2", "what": "Between the two ends of its descents, Si2–O6 breaks, H24 moves from O11 to O6, H25 moves from O13 to O7 and H29 moves from O15 to O13.", "unstable_mode_per_cm": "242i", "that_mode_mostly_changes": ["O6–H24", "O11–H24"], "free_energy_at_25_C_kJ_per_mol": {"ωB97M-V": 19.7, "PBE0-D3(BJ)": 11.5, "r²SCAN-D4": 4.8, "LC-ωPBE-D3(BJ)": 14.0, "ωB97M-V in C-PCM": 17.9}, "energy_without_thermal_terms_by_ωB97M-V_kJ_per_mol": -32.3, "note": "By ωB97M-V, with the thermal terms, it lies under a neighbouring minimum, and so is no barrier from that side.", "centre": "Si2", "centre's_charge": 1.89, "centre's_neighbours": [{"atoms": "Si2–O6", "group": "O(Si), which leaves", "length_ang": 2.013, "bond_order": 0.35, "charge": -0.98, "hydrogen_bonds_accepted": 1}, {"atoms": "Si2–O1", "group": "OH", "length_ang": 1.661, "bond_order": 0.71, "charge": -0.88, "hydrogen_bonds_accepted": 1, "angle_from_the_leaving_atom": 88}, {"atoms": "Si2–O3", "group": "OH", "length_ang": 1.673, "bond_order": 0.68, "charge": -0.93, "hydrogen_bonds_accepted": 0, "angle_from_the_leaving_atom": 177}, {"atoms": "Si2–O4", "group": "O(Si)", "length_ang": 1.683, "bond_order": 0.69, "charge": -1.04, "hydrogen_bonds_accepted": 0, "angle_from_the_leaving_atom": 78}, {"atoms": "Si2–O15", "group": "OH₂", "length_ang": 1.723, "bond_order": 0.56, "charge": -0.73, "hydrogen_bonds_accepted": 0, "angle_from_the_leaving_atom": 86}], "other_changing_bonds": [{"atoms": "O6–H24", "length_ang": 1.299, "bond_order": 0.32}, {"atoms": "O11–H24", "length_ang": 1.121, "bond_order": 0.5}, {"atoms": "O13–H29", "length_ang": 1.41, "bond_order": 0.26}, {"atoms": "O15–H29", "length_ang": 1.07, "bond_order": 0.56}]}, {"point": "the products' complex", "molecules": "Si₂H₆O₅ + H₃PO₄ + 3 H₂O", "free_energy_at_25_C_kJ_per_mol": {"ωB97M-V": -82.4, "PBE0-D3(BJ)": -86.6, "r²SCAN-D4": -91.4, "LC-ωPBE-D3(BJ)": -83.5, "ωB97M-V in C-PCM": -86.1}, "energy_without_thermal_terms_by_ωB97M-V_kJ_per_mol": -145.6, "centre": "Si2", "centre's_charge": 1.95, "centre's_neighbours": [{"atoms": "Si2–O6", "group": "OH(Si), which leaves", "length_ang": 3.659, "bond_order": 0, "charge": -0.9, "hydrogen_bonds_accepted": 1}, {"atoms": "Si2–O1", "group": "OH", "length_ang": 1.632, "bond_order": 0.76, "charge": -0.91, "hydrogen_bonds_accepted": 0}, {"atoms": "Si2–O3", "group": "OH", "length_ang": 1.627, "bond_order": 0.78, "charge": -0.93, "hydrogen_bonds_accepted": 0}, {"atoms": "Si2–O4", "group": "O(Si)", "length_ang": 1.63, "bond_order": 0.71, "charge": -1.02, "hydrogen_bonds_accepted": 0}, {"atoms": "Si2–O13", "group": "OH", "length_ang": 1.64, "bond_order": 0.72, "charge": -0.9, "hydrogen_bonds_accepted": 1}]}], "barrier": {"at_25_C_kJ_per_mol": {"ωB97M-V": 32.6, "PBE0-D3(BJ)": 34.5, "r²SCAN-D4": 32.5, "LC-ωPBE-D3(BJ)": 37.2, "ωB97M-V in C-PCM": 29.5}, "range_over_the_methods_kJ_per_mol": 7.7, "that_range_as_percent_of_ωB97M-V's_barrier": 24, "by_ωB97M-V_it_runs": "from the separate reactants to saddle 1", "its_parts_by_ωB97M-V_kJ_per_mol": {"energy_in_a_vacuum": -103.1, "the_continuum": 64.9, "zero_point_energy": 12.8, "thermal_enthalpy": -3.3, "minus_T_times_entropy": 61.2}, "the_same_rise_by_the_structures'_B3LYP-D4_kJ_per_mol": 25.9}, "rates": [{"celsius": 25, "barrier_by_ωB97M-V_kJ_per_mol": 32.6, "log10_of_the_rate_per_second_with_1_mol_per_L_of_etchant": {"ωB97M-V": 7.1, "PBE0-D3(BJ)": 6.8, "r²SCAN-D4": 7.1, "LC-ωPBE-D3(BJ)": 6.3, "ωB97M-V in C-PCM": 7.6}, "log10_of_the_dilute_rate_constant_from_the_separate_reactants_by_ωB97M-V_L_per_mol_s": 7.1}, {"celsius": 80, "barrier_by_ωB97M-V_kJ_per_mol": 44.0, "log10_of_the_rate_per_second_with_1_mol_per_L_of_etchant": {"ωB97M-V": 6.4, "PBE0-D3(BJ)": 6.1, "r²SCAN-D4": 7.0, "LC-ωPBE-D3(BJ)": 5.7, "ωB97M-V in C-PCM": 6.8}}, {"celsius": 160, "barrier_by_ωB97M-V_kJ_per_mol": 60.6, "log10_of_the_rate_per_second_with_1_mol_per_L_of_etchant": {"ωB97M-V": 5.6, "PBE0-D3(BJ)": 5.4, "r²SCAN-D4": 6.2, "LC-ωPBE-D3(BJ)": 5.1, "ωB97M-V in C-PCM": 6.0}}], "other_minima": [{"point": "intermediate 2", "what": "an adduct", "molecules": "Si₂H₆PO₈⁻ + H₃O⁺ + 3 H₂O", "free_energy_at_25_C_kJ_per_mol": {"ωB97M-V": 4.9, "PBE0-D3(BJ)": -0.2, "r²SCAN-D4": -4.3, "LC-ωPBE-D3(BJ)": 1.4, "ωB97M-V in C-PCM": 4.5}, "energy_without_thermal_terms_by_ωB97M-V_kJ_per_mol": -72.0, "centre": "Si2", "centre's_charge": 1.86, "centre's_neighbours": [{"atoms": "Si2–O6", "group": "O(Si), which leaves", "length_ang": 1.737, "bond_order": 0.59, "charge": -1.0, "hydrogen_bonds_accepted": 1}, {"atoms": "Si2–O1", "group": "OH", "length_ang": 1.676, "bond_order": 0.68, "charge": -0.88, "hydrogen_bonds_accepted": 1, "angle_from_the_leaving_atom": 116}, {"atoms": "Si2–O3", "group": "OH", "length_ang": 1.674, "bond_order": 0.7, "charge": -0.87, "hydrogen_bonds_accepted": 1, "angle_from_the_leaving_atom": 125}, {"atoms": "Si2–O4", "group": "O(Si)", "length_ang": 1.812, "bond_order": 0.52, "charge": -1.07, "hydrogen_bonds_accepted": 0, "angle_from_the_leaving_atom": 82}, {"atoms": "Si2–O12", "group": "O(P)", "length_ang": 1.758, "bond_order": 0.52, "charge": -0.98, "hydrogen_bonds_accepted": 0, "angle_from_the_leaving_atom": 88}]}], "net_reaction": {"about": "That bond's reaction with the neutral reagent, between separate molecules in the continuum with no explicit water, each at 1 mol/L but for water, which is pure. Against eight measured equilibria, ωB97M-V's net reactions are 28 kJ/mol (109%) too favourable for the four in which HF replaces a borate's OH, and 6 (47%) off on average for the rest.", "smiles": "O + O[Si]1(O)O[SiH2]O1 >> O[SiH2]O[Si](O)(O)O", "free_energy_at_25_C_kJ_per_mol": {"ωB97M-V": -83.4, "PBE0-D3(BJ)": -82.4, "r²SCAN-D4": -86.9, "LC-ωPBE-D3(BJ)": -82.0, "CCSD(T)": -84.0, "ωB97M-V in C-PCM": -86.4}, "energy_without_thermal_terms_by_ωB97M-V_kJ_per_mol": -110.1}, "other_saddles_or_held_points": {"about": "These are the structures' own B3LYP-D4 energies, with no thermal terms, above the reactants' complex. None is on the paths above.", "list": [{"between": ["the reactants' complex", "intermediate 2"], "is_a_saddle": true, "energy_kJ_per_mol": 14.8, "changing_bonds_ang": ["Si–O 2.76"]}, {"between": ["intermediate 2", "a side reaction's product"], "is_a_saddle": true, "energy_kJ_per_mol": 18.5, "changing_bonds_ang": ["Si–O 1.99", "O–H 1.06", "O–H 1.43"]}]}, "starts_in_the_search": 8595, "series": ["Si(OH)₂ in a ring of O and SiH₂, in which what changes is the ring's size", "Si(OH)₂–O in the ring Si(OH)₂O(SiH₂O) with each etchant"], "structures_ang": {"the separate cluster": ["O -1.271 0.825 1.403", "Si -0.154 -0.084 0.666", "O 0.462 -1.103 1.757", "O 0.996 0.753 -0.220", "Si 0.536 -0.027 -1.648", "O -0.622 -0.862 -0.741", "H -1.728 1.535 0.924", "H 0.247 -1.018 2.699", "H -0.051 0.883 -2.644", "H 1.585 -0.902 -2.197"], "the reactants' complex": ["O -1.793 1.357 -0.737", "Si -0.277 1.421 -1.259", "O 0.824 1.239 -0.084", "O 0.124 0.395 -2.534", "Si 0.368 1.708 -3.575", "O -0.039 2.719 -2.286", "O -0.598 0.033 3.131", "O 0.897 -1.928 2.493", "P 1.213 -2.261 1.000", "O 2.060 -1.084 0.367", "O -0.197 -2.234 0.284", "O 1.960 -3.531 0.870", "O 0.613 2.394 2.277", "O -2.279 -0.555 1.029", "O -0.198 -2.302 -2.279", "H -2.045 0.669 -0.053", "H 0.726 1.703 0.800", "H -0.598 1.755 -4.683", "H 1.768 1.847 -4.007", "H -0.180 0.891 2.900", "H -1.338 -0.071 2.491", "H 0.315 -1.105 2.721", "H 1.587 -0.217 0.223", "H -0.177 -2.301 -0.741", "H 1.472 2.633 2.663", "H 0.079 3.205 2.309", "H -1.654 -1.268 0.765", "H -3.160 -0.958 1.057", "H 0.562 -2.793 -2.631", "H -0.034 -1.358 -2.512"], "saddle 1": ["O -0.096 1.198 -2.733", "Si 0.332 -0.093 -1.853", "O -0.869 -0.821 -1.012", "O 0.785 -1.253 -3.032", "Si 2.304 -1.457 -2.386", "O 1.894 -0.304 -1.222", "O 0.346 1.506 -0.062", "O -0.386 -2.109 1.235", "P -0.205 -1.124 2.450", "O -0.854 -1.865 3.686", "O 1.288 -1.134 2.884", "O -0.766 0.229 2.166", "O 2.908 -0.030 1.277", "O -1.842 2.736 -1.304", "O -2.714 0.615 0.256", "H -0.723 1.848 -2.330", "H -1.618 -0.272 -0.642", "H 2.549 -2.790 -1.806", "H 3.404 -1.019 -3.265", "H 0.015 1.107 0.774", "H -0.284 2.223 -0.257", "H -0.548 -1.665 0.346", "H -1.820 -1.979 3.634", "H 1.949 -0.668 2.231", "H 2.528 -0.073 0.363", "H 2.994 0.916 1.475", "H -2.397 2.110 -0.789", "H -2.421 3.457 -1.595", "H -3.570 0.195 0.427", "H -2.184 0.516 1.082"], "intermediate 1": ["O 1.252 0.839 0.014", "Si 1.206 0.064 1.486", "O 2.554 0.153 2.445", "O -0.165 -0.911 1.834", "Si -1.001 0.317 2.629", "O 0.269 1.323 2.353", "O -1.484 -2.268 -0.098", "O -1.101 1.919 -2.665", "P -1.028 0.348 -2.599", "O -1.878 0.001 -1.322", "O 0.468 -0.065 -2.291", "O -1.479 -0.261 -3.867", "O -0.196 3.114 -0.472", "O 0.958 -2.661 -1.250", "O 1.994 -1.445 0.733", "H 0.794 1.713 -0.017", "H 2.519 0.865 3.100", "H -1.253 0.000 4.050", "H -2.255 0.677 1.937", "H -1.048 -1.905 0.714", "H -2.239 -2.800 0.195", "H -0.791 2.403 -1.842", "H -1.765 -0.917 -0.910", "H 0.822 0.255 -1.396", "H -0.871 3.326 0.194", "H 0.282 3.945 -0.628", "H 0.033 -2.771 -0.930", "H 0.880 -1.932 -1.897", "H 2.951 -1.388 0.573", "H 1.571 -1.939 -0.075"], "saddle 2": ["O -0.094 1.377 -2.011", "Si -1.108 1.625 -0.719", "O -0.531 3.163 -0.400", "O -2.754 1.967 -0.787", "Si -3.406 0.453 -1.064", "O -1.897 -0.189 -1.091", "O 2.053 -0.587 2.750", "O 0.343 -3.922 0.431", "P 0.348 -2.413 -0.043", "O 1.808 -2.189 -0.571", "O -0.649 -2.255 -1.209", "O 0.009 -1.551 1.138", "O 1.257 1.893 2.150", "O 2.382 0.257 -1.194", "O -0.543 0.931 0.753", "H -0.304 0.583 -2.527", "H -1.056 3.693 0.215", "H -4.135 0.381 -2.346", "H -4.256 -0.003 0.056", "H 2.900 -0.836 2.350", "H 1.368 -1.020 2.188", "H 0.541 -4.586 -0.252", "H 2.032 -1.231 -0.850", "H -1.275 -1.326 -1.176", "H 1.655 1.032 2.465", "H 0.927 2.344 2.944", "H 1.583 0.729 -1.519", "H 3.032 0.330 -1.910", "H 0.196 1.427 1.346", "H -0.426 -0.074 0.884"], "the products' complex": ["O 3.011 2.978 -1.286", "Si 1.897 2.016 -0.583", "O 2.477 1.509 0.849", "O 0.482 2.807 -0.414", "Si -1.082 2.760 0.088", "O -1.393 1.346 0.873", "O -0.650 0.448 -2.765", "O -0.345 -3.434 -0.421", "P -0.029 -1.959 -0.032", "O -1.064 -0.957 -0.439", "O 1.359 -1.721 -0.724", "O 0.187 -2.002 1.525", "O 1.678 0.735 -1.584", "O 0.581 0.391 2.501", "O -2.444 -4.530 0.600", "H 3.330 3.757 -0.805", "H 1.860 1.091 1.498", "H -1.298 3.836 1.074", "H -1.947 2.912 -1.100", "H -0.927 -0.144 -2.026", "H -0.646 -0.110 -3.557", "H -1.180 -3.845 -0.003", "H -1.329 0.487 0.367", "H -0.221 0.842 2.142", "H 1.540 -0.776 -1.028", "H 0.854 0.714 -2.159", "H 0.350 -1.106 1.964", "H 0.583 0.536 3.460", "H -2.394 -4.572 1.569", "H -3.243 -4.010 0.415"], "intermediate 2": ["O -1.444 -0.802 -1.193", "Si 0.209 -0.987 -1.398", "O 0.875 -2.514 -1.238", "O 0.129 -1.095 -3.205", "Si 0.962 0.301 -3.434", "O 1.101 0.459 -1.765", "O -1.885 1.481 0.273", "O 1.308 -0.640 2.687", "P 0.586 -1.426 1.648", "O 1.301 -2.806 1.348", "O -0.860 -1.851 2.103", "O 0.486 -0.669 0.308", "O 0.552 2.360 -0.083", "O -2.332 0.210 2.682", "O 1.796 1.932 2.075", "H -1.949 -0.864 -2.018", "H 1.083 2.188 0.801", "H 2.273 0.150 -4.097", "H 0.190 1.407 -4.039", "H 2.754 2.041 1.965", "H -0.420 2.129 0.099", "H -3.275 0.002 2.777", "H -1.463 -1.072 2.362", "H 1.660 0.977 2.324", "H -1.848 0.669 -0.295", "H 0.857 1.668 -0.763", "H -2.263 0.746 1.855", "H -2.597 2.031 -0.091", "H 0.959 -3.024 -2.057", "H 1.256 -3.001 0.371"]}, "run_times": ["search by a learned potential (OrbMol-v2) plus a model of solvation (30 atoms): 932 s on 32 vCPUs (AMD EPYC).", "convergence of saddles, with the descents to their ends, by B3LYP-D4 in C-PCM water, in PySCF, 6 runs (30 atoms): 557 to 1,211 s each on 16 vCPUs (AMD EPYC, Intel Xeon).", "relaxation of the lowest candidates by B3LYP-D4 in C-PCM water, in PySCF, 4 runs (30 atoms): 502 to 717 s each on 16 vCPUs (AMD EPYC, Intel Xeon).", "vibrations by B3LYP-D4 in C-PCM water, in PySCF, 6 runs (30 atoms): 1,009 to 1,174 s each on 32 vCPUs (AMD EPYC, Intel Xeon).", "search by a learned potential (OrbMol-v2) plus a model of solvation, 2 runs (3 to 10 atoms): 10 to 257 s each on 4 vCPUs (AMD EPYC).", "relaxation of the lowest candidates by B3LYP-D4 in C-PCM water, in PySCF, 3 runs (3 to 13 atoms): 17 to 208 s each on 4 vCPUs (AMD EPYC).", "vibrations by B3LYP-D4 in C-PCM water, in PySCF, 2 runs (3 to 10 atoms): 7 to 116 s each on 4 vCPUs (AMD EPYC).", "search by a learned potential (OrbMol-v2) plus a model of solvation, 2 runs (13 to 20 atoms): 111 to 636 s each on 16 vCPUs (AMD EPYC, Intel Xeon).", "relaxation of the lowest candidates by B3LYP-D4 in C-PCM water, in PySCF (20 atoms): 182 s on 8 vCPUs (AMD EPYC).", "vibrations by B3LYP-D4 in C-PCM water, in PySCF, 2 runs (13 to 20 atoms): 92 to 343 s each on 16 vCPUs (AMD EPYC).", "def2-TZVPD single points in PySCF, in four functionals in SMD water, and in ωB97M-V also in C-PCM and a vacuum, 6 runs (30 atoms): 965 to 1,155 s each on 8 vCPUs (AMD EPYC, Intel Xeon).", "def2-TZVPD single points in PySCF, in four functionals in SMD water, and in ωB97M-V also in C-PCM and a vacuum, 4 runs (3 to 20 atoms): 18 to 464 s each on 4 vCPUs (AMD EPYC, Intel Xeon)."]}